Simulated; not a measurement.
{"formula": "La2ZnTi2O8", "space_group": "P-4m2", "property": "infrared spectrum", "method": {"name": "r²SCAN, from the harmonic vibrations at Γ and the Born charges", "program": "dft", "known_error": "In our tests of r²SCAN on 200 measured infrared and Raman lines of 41 crystals, half of the frequencies were within 1.6% and nine in ten within 7%, soft ones worst, but no intensity was compared with a measurement."}, "notes": ["By symmetry, the optical modes are 6A1, seen in Raman spectra alone; and 6B2 + 12E, seen in both Raman and infrared spectra.", "Only a few kinds of bond are examined in naming a mode's motion, so it may also stretch others.", "The lines are at their harmonic, transverse frequencies. Stability away from Γ wasn't calculated. Intensities are areas, averaged over directions and for a mole of the formula as it's written. A relative one has the largest as 100, and is null where symmetry forbids the line. Brackets give the direction of the field that is absorbed. Only the main shares of the kinetic energy are given.", "The remaining notes are on the crystal's structure and ground state.", "The gap in r²SCAN is typically 20 to 30% too narrow, by our tests."], "structure": {"cell": {"a": 3.69, "c": 12.695}, "sites": [["La", "2g", 0, 0.5, 0.3844], ["Zn", "1a", 0, 0, 0], ["Ti", "2g", 0, 0.5, 0.7942], ["O", "2e", 0, 0, 0.2454], ["O", "2f", 0.5, 0.5, 0.2502], ["O", "2g", 0, 0.5, 0.5741], ["O", "2g", 0, 0.5, 0.9353]], "relaxed_in": "r²SCAN", "starting_structure": "a calculated one from the Materials Project"}, "values": {"infrared_active_lines": 18, "strongest_line_cm-1": 296, "its_intensity_km_per_mol": 3531, "total_intensity_km_per_mol": 16962, "highest_polar_longitudinal_frequency_cm-1": 844, "lines": [{"frequency_cm-1": 70, "symmetry": "E (⊥ c)", "relative_intensity": 0, "raman_active": true, "kinetic_energy": "La 56%, Zn 16%"}, {"frequency_cm-1": 90, "symmetry": "E (⊥ c)", "relative_intensity": 0, "raman_active": true, "kinetic_energy": "Zn 46%, La 41%"}, {"frequency_cm-1": 137, "symmetry": "B2 (∥ c)", "relative_intensity": 4, "raman_active": true, "kinetic_energy": "Zn 60%, La 22%"}, {"frequency_cm-1": 144, "symmetry": "A1", "relative_intensity": null, "raman_active": true, "kinetic_energy": "La 44%, Ti 30%, O 27%"}, {"frequency_cm-1": 147, "symmetry": "E (⊥ c)", "relative_intensity": 3, "raman_active": true, "kinetic_energy": "Ti 45%, La 30%, O 22%"}, {"frequency_cm-1": 168, "symmetry": "E (⊥ c)", "relative_intensity": 27, "raman_active": true, "kinetic_energy": "O 49%, Ti 30%, La 15%"}, {"frequency_cm-1": 195, "symmetry": "E (⊥ c)", "relative_intensity": 42, "raman_active": true, "kinetic_energy": "O 64%, Ti 28%"}, {"frequency_cm-1": 220, "symmetry": "B2 (∥ c)", "relative_intensity": 18, "raman_active": true, "kinetic_energy": "O 35%, Ti 26%, Zn 21%"}, {"frequency_cm-1": 234, "symmetry": "A1", "relative_intensity": null, "raman_active": true, "kinetic_energy": "La 49%, Ti 33%, O 19%"}, {"frequency_cm-1": 240, "symmetry": "E (⊥ c)", "relative_intensity": 0, "raman_active": true, "kinetic_energy": "O 90%"}, {"frequency_cm-1": 258, "symmetry": "E (⊥ c)", "relative_intensity": 0, "raman_active": true, "kinetic_energy": "O 83%"}, {"frequency_cm-1": 292, "symmetry": "B2 (∥ c)", "relative_intensity": 0, "raman_active": true, "kinetic_energy": "O 97%"}, {"frequency_cm-1": 293, "symmetry": "A1", "relative_intensity": null, "raman_active": true, "kinetic_energy": "O 99%"}, {"frequency_cm-1": 296, "symmetry": "E (⊥ c)", "relative_intensity": 100, "raman_active": true, "kinetic_energy": "O 78%, Ti 20%"}, {"frequency_cm-1": 308, "symmetry": "E (⊥ c)", "relative_intensity": 63, "raman_active": true, "kinetic_energy": "O 81%, Ti 16%"}, {"frequency_cm-1": 389, "symmetry": "A1", "relative_intensity": null, "raman_active": true, "kinetic_energy": "O 95%"}, {"frequency_cm-1": 394, "symmetry": "B2 (∥ c)", "relative_intensity": 69, "raman_active": true, "kinetic_energy": "O 67%, Ti 18%"}, {"frequency_cm-1": 428, "symmetry": "E (⊥ c)", "relative_intensity": 21, "raman_active": true, "kinetic_energy": "O 90%"}, {"frequency_cm-1": 527, "symmetry": "B2 (∥ c)", "relative_intensity": 0, "raman_active": true, "kinetic_energy": "O 91%"}, {"frequency_cm-1": 531, "symmetry": "A1", "relative_intensity": null, "raman_active": true, "kinetic_energy": "O 88%"}, {"frequency_cm-1": 587, "symmetry": "E (⊥ c)", "relative_intensity": 43, "raman_active": true, "kinetic_energy": "O 97%", "motion": "stretches Ti–O"}, {"frequency_cm-1": 602, "symmetry": "E (⊥ c)", "relative_intensity": 48, "raman_active": true, "kinetic_energy": "O 97%", "motion": "stretches Ti–O"}, {"frequency_cm-1": 757, "symmetry": "B2 (∥ c)", "relative_intensity": 41, "raman_active": true, "kinetic_energy": "O 76%, Ti 22%", "motion": "stretches Ti–O"}, {"frequency_cm-1": 846, "symmetry": "A1", "relative_intensity": null, "raman_active": true, "kinetic_energy": "O 73%, Ti 27%", "motion": "stretches Ti–O"}]}, "ground_state": {"method": "r²SCAN", "program": "dft", "energy_above_hull_meV_per_atom": 90, "magnetic_order": "none"}, "notes_on_the_results": {"notes": ["The Born charges, as means over directions and each element's atoms, are 3.98 for La, 2.39 for Zn, 5.45 for Ti and −2.66 for O. A line's dipole needn't follow from the mean Born charges, since their principal values run from −5.00 to −0.92 for O."]}, "run_times": {"this_property": ["r²SCAN DFPT Γ-point phonons, permittivity and Born charges with their ground state (13 atoms, 100 k-points, further k-points of its own for the field's response): 66 s on 16 vCPUs (Intel Xeon)."]}}